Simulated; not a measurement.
{"formula": "K2HgCl4·H2O", "space_group": "Pbam", "property": "electric field gradients and quadrupole couplings", "method": {"name": "r²SCAN", "program": "dft", "known_error": "These runs use's own PAW data, which differ from the ground state's."}, "notes": ["The gradients are for atoms at rest. Vzz is the tensor's principal value of largest size. A coupling is the size of eQVzz/h, for the isotope's tabulated quadrupole moment Q (Stone, IAEA, INDC(NDS)-0833, 2021). A site's number counts its element's sites in the structure's order.", "Spin–orbit coupling is left out, which can move the gradients at and beside Hg. In our tests it moved some heavy elements' by next to nothing, and Bi's in Bi₂Se₃ by over half.", "We haven't compared a gradient at Hg with measurement, so the known error doesn't cover it.", "Our tests had no ²H. Where water or a CH₃, NH₃ or NH₄ group turns, a measured coupling is an average, and can be far smaller.", "The remaining notes are on the crystal's structure and ground state.", "The gap in r²SCAN is typically 20 to 30% too narrow, by our tests."], "caution": "Some of these results are doubtful; see the notes after them.", "values": {"sites": {"K1": {"Vzz_1e21_V_per_m2": 0.68, "asymmetry": 0.97, "isotope": "39K", "quadrupole_coupling_size_MHz": 0.993, "highest_NQR_line_MHz": 0.57}, "K2": {"Vzz_1e21_V_per_m2": 0.66, "asymmetry": 0.99, "isotope": "39K", "quadrupole_coupling_size_MHz": 0.959, "highest_NQR_line_MHz": 0.553}, "Hg": {"Vzz_1e21_V_per_m2": -35.5, "asymmetry": 0.16, "Vzz_axis": "towards a neighbouring Cl", "isotope": "201Hg", "quadrupole_coupling_size_MHz": 332, "highest_NQR_line_MHz": 167}, "O": {"Vzz_1e21_V_per_m2": -13.8, "asymmetry": 0.89, "isotope": "17O", "quadrupole_coupling_size_MHz": 8.53, "highest_NQR_line_MHz": 2.3}, "H": {"Vzz_1e21_V_per_m2": 3.68, "asymmetry": 0.12, "isotope": "2H", "quadrupole_coupling_size_MHz": 0.254, "highest_NQR_line_MHz": 0.198}, "Cl1": {"Vzz_1e21_V_per_m2": -5.96, "asymmetry": 0.48, "isotope": "35Cl", "quadrupole_coupling_size_MHz": 11.8, "highest_NQR_line_MHz": 6.11}, "Cl2": {"Vzz_1e21_V_per_m2": -3.33, "asymmetry": 0.37, "isotope": "35Cl", "quadrupole_coupling_size_MHz": 6.58, "highest_NQR_line_MHz": 3.36}, "Cl3": {"Vzz_1e21_V_per_m2": 17.2, "asymmetry": 0.07, "isotope": "35Cl", "quadrupole_coupling_size_MHz": 34.0, "highest_NQR_line_MHz": 17.0}}}, "structure": {"cell": {"a": 8.25, "b": 11.718, "c": 8.847}, "sites": [["K", "4g", 0.0807, 0.3436, 0], ["K", "4h", 0.1028, 0.3068, 0.5], ["Hg", "4e", 0, 0, 0.2304], ["O", "4f", 0, 0.5, 0.2317], ["H", "8i", 0.0879, 0.5232, 0.2983], ["Cl", "4g", 0.2041, 0.0764, 0], ["Cl", "4h", 0.2494, 0.0602, 0.5], ["Cl", "8i", 0.1189, 0.8119, 0.2527]], "relaxed_in": "r²SCAN", "starting_structure": "a measured one from the Crystallography Open Database"}, "ground_state": {"method": "r²SCAN", "program": "dft", "energy_above_hull_meV_per_atom": 0, "magnetic_order": "none"}, "notes_on_the_results": {"notes": ["Where the asymmetry is near 1, Vzz's sign and axis say little."]}, "run_times": {"this_property": ["r²SCAN single point with electric field gradients (40 atoms, 54 k-points): 59 s on 4 vCPUs (Intel Xeon)."]}}